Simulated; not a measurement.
{"formula": "Li2PdO2", "space_group": "Immm", "property": "point defect", "of": {"defect": "Zn on Li's site"}, "method": {"name": "HSE06 supercell at one k-point, with the atoms held where r²SCAN left them after a search in PBEsol, and corrected for its size", "program": "VASP 6.6.1, with our DFT code for the band gap and the permittivities, and pydefect 0.10.1 for the correction"}, "notes": ["Charges from +1 to −1 were calculated, in a supercell of 80 atoms whose images lie 9.6 Å apart. There, at one mean-value k-point, away from Γ, VASP relaxed eleven defect structures with PBEsol, and then, with r²SCAN, the best at each charge that the defect held. A relaxation stops, often at its first step in the second functional, once it is predicted to gain under 4 meV more in the first or 8 meV in the second, and that gain is counted. One that runs out of steps may have up to 50 meV left. The size correction (after Kumagai and Oba) uses a static permittivity of 5.7 to 14.4 by axis.", "Only the nearest neighbours are listed, so longer bonds may be left out.", "In such a compound of Pd, HSE06's gap may be too wide as well as too narrow, and the levels' depths err with it.", "The remaining notes are on the crystal's structure and ground state.", "In our tests on compounds of Rh, Ir, Pd, Pt or Au with oxygen or a halogen, the gap in r²SCAN was typically 30 to 50% narrower than HSE06's, which may itself be too wide."], "caution": "Some of these results are doubtful; see the notes after them.", "structure": {"cell": {"a": 2.991, "b": 3.743, "c": 9.203}, "sites": [["Li", "4i", 0, 0, 0.2992], ["Pd", "2a", 0, 0, 0], ["O", "4j", 0.5, 0, 0.1509]], "relaxed_in": "r²SCAN", "starting_structure": "a measured one from the Crystallography Open Database"}, "values": {"host_band_gap_eV": 3.2, "stable_charges": [1, 0], "further_charges_may_be_stable": true, "transition_levels": [{"charges": "+1/0", "above_valence_band_eV": 2.36, "below_conduction_band_eV": 0.84}]}, "ground_state": {"method": "r²SCAN", "program": "our DFT code", "energy_above_hull_meV_per_atom": 0, "magnetic_order": "none"}, "notes_on_the_results": {"notes": ["VASP then ran HSE06 on two of the defect's structures and on the perfect cell, with the atoms held. Those are the states that were stable in r²SCAN or might become so, and the hybrid hasn't tested any other charge. The valence-band top is the perfect cell's highest level, moved by r²SCAN's step from its k-point to the true top, and the gap of 3.2 eV is HSE06's by our DFT code.", "As the Fermi level rises through the gap, the defect's charge goes from +1 to 0. (+1/0) lies 2.36 eV above the valence-band top and 0.84 eV below the conduction-band bottom. No negative state was found to be stable in the gap (but no starting structure put a second electron into the first one's distortion).", "Counting from the valence-band top, the study from r²SCAN's energies, in the same gap, has (+1/0) at 2.18 eV. That study's energy at a charge of 0 isn't plain r²SCAN's, whose self-interaction tends to spread a carrier. The trapped electron's energy is taken from its orbital, as calculated in the same structure without that carrier.", "At a charge of +1, it has 4 O at 1.91 to 2.11 Å, where Li had 4 O at 1.93 to 2.02 Å. At a charge of 0, with one unpaired electron and 70% of the atoms' spin on one Pd, it has 4 O at 1.89 to 2.19 Å, where Li had 4 O at 1.93 to 2.02 Å.", "With self-interaction taken out, the study in r²SCAN traps an electron 1.01 eV from the conduction-band bottom, at a charge of 0. Methods can differ by half an eV or more on such a carrier, even on one structure.", "At a charge of −1 the extra electrons spread widely from each of the search's usual starting structures that settled in PBEsol, whose conduction band lies too low. So four distorted starting structures were relaxed again at a k-point where that band lies 0.31 eV higher. None gave a settled structure with those electrons localised in the gap. A DX centre isn't ruled out."], "on_the_method": {"known_error": "Twenty donors' levels were 0.13 eV from measured ones on average, but the eight deeper than 0.1 eV were 0.3 off and the worst 1.2."}}, "run_times": {"this_property": ["Our DFT code, r²SCAN single point (5 atoms, 200 k-points): 5 s on 4 vCPUs (AMD EPYC).", "Our DFT code, HSE06 single point with band energies (5 atoms, 243 k-points, bands at 6 k-points): 20 s on 16 vCPUs (AMD EPYC).", "Our DFT code, r²SCAN single point with band energies (5 atoms, 384 k-points, bands at 4 k-points): 7 s on 4 vCPUs (AMD EPYC).", "Our DFT code, r²SCAN DFPT Γ-point phonons, permittivity and Born charges with their ground state (5 atoms, 320 k-points, further k-points of its own for the field's response): 16 s on 16 vCPUs (AMD EPYC).", "pydefect, finite-size charge corrections, 17 runs: 2 to 5 s each on 4 vCPUs, summing to 50 s.", "Its runs, timed or not, include those on the perfect crystal, and the semilocal search for the defect's structures."]}}